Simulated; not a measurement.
{"formula": "RbFeCl3·2H2O", "space_group": "Pcca", "property": "magnetic ground state among collinear orders", "method": {"name": "r²SCAN+U (U = 2.5 eV on Fe)", "program": "dft", "known_error": "On oxides and halides with a U in our tests, it told rightly whether a magnet has a net moment or is an antiferromagnet in 158 of 184, missed measured ordered moments by 0.3 μB on average, and gave an order to 10 of 11 that really have none. Its competing phases and elements may have used any of our builds. Put on one zero, their energies agreed within 0.13 meV per atom in nine of ten, but about one magnetic run in fifty ended in another state."}, "notes": ["The moments are spins alone, and a site's is that within a sphere whose radius is about 0.4 of its atom's shortest bond.", "In our tests on five chlorides and bromides, the gap in r²SCAN with a U was up to 1.5 eV too narrow."], "caution": "Some of these results are doubtful; see the notes after them.", "values": {"magnetic_order": "antiferromagnetic", "kind_of_order_is_decided_in_this_method": true, "net_moment_μB_per_formula_unit": 0.0, "site_moments_μB": {"Fe": [3.47, -3.47]}, "list_of_orders": [{"order": "spins opposed in all of the Fe–Fe pairs at 4.48 Å, none at 5.67 Å and all at 6.91 Å", "energy_meV_per_magnetic_atom": -10.1}, {"order": "spins opposed in all of the Fe–Fe pairs at 4.48 Å, half at 5.67 Å and all at 6.91 Å", "energy_meV_per_magnetic_atom": -10.1}, {"order": "spins opposed in all of the Fe–Fe pairs at 4.48 Å, all at 5.67 Å and all at 6.91 Å", "energy_meV_per_magnetic_atom": -10.1}, {"order": "the ground state's order (spins opposed in all of the Fe–Fe pairs at 4.48 Å, all at 5.67 Å and none at 6.91 Å)", "energy_meV_per_magnetic_atom": -10.1}, {"order": "parallel spins", "energy_meV_per_magnetic_atom": 0}]}, "structure": {"cell": {"a": 8.923, "b": 6.907, "c": 11.308}, "sites": [["Rb", "4d", 0.25, 0, 0.1517], ["Fe", "4c", 0, 0.4693, 0.25], ["O", "8f", 0.0717, 0.3146, 0.8691], ["H", "8f", 0.0227, 0.3041, 0.9462], ["H", "8f", 0.1791, 0.299, 0.8835], ["Cl", "4e", 0.25, 0.5, 0.1486], ["Cl", "8f", 0.0869, 0.2129, 0.3904]], "relaxed_in": "r²SCAN+U (U = 2.5 eV on Fe)", "starting_structure": "a measured one, of the deuterated compound, from the Crystallography Open Database"}, "ground_state": {"method": "r²SCAN+U", "program": "dft", "energy_above_hull_meV_per_atom": 0}, "notes_on_the_results": {"notes": ["By their coarse meshes of k-points, the list's energies can be several meV off.", "In a separate calculation of its elastic constants at 0 K, a strain lowered the structure's energy, so it came out mechanically unstable. These values are for it undistorted.", "Spins are opposed in all of the Fe–Fe pairs at 4.48 Å and in all at 5.67 Å. The spins form alternating (101) layers, 3.5 Å apart.", "This is the lowest state found from 19 collinear starts. The list's distances and energies, per Fe, are from rougher runs with fewer k-points, on the structure relaxed from parallel spins. With the full k-points, and relaxed only where that promised a gain, this state lies 10.1 meV per Fe below parallel spins. Relaxing this order promised next to no gain, so its structure is the one to which the parallel start relaxed. The order that is lowest in the list has no final run to set against this one, so the pattern of the opposed spins is in doubt. The list leaves out further states, from −10.0 up.", "The electrons with a U may settle in several states, and this is the lowest that a search found in this cell."]}}